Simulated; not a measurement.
{"formula": "Y7AgS5", "space_group": "Cmcm", "property": "band gap", "method": {"name": "HSE06, without phonons or spin–orbit coupling", "program": "dft", "known_error": "In our tests HSE06 closed several narrow gaps, of up to 0.3 eV, and an optical one of 0.75 eV. A zero can also be false where the real crystal has a lower symmetry."}, "notes": ["The calculation keeps the crystal's symmetry, so it could miss a gap that needs orbitals or charges to order, or atoms to pair."], "structure": {"cell": {"a": 3.912, "b": 12.889, "c": 23.602}, "sites": [["Ag", "4c", 0, 0.2033, 0.25], ["Y", "4c", 0, 0.5272, 0.25], ["Y", "8f", 0, 0.0903, 0.1094], ["Y", "8f", 0, 0.183, 0.6746], ["Y", "8f", 0, 0.3632, 0.0365], ["S", "4a", 0, 0, 0], ["S", "8f", 0, 0.2746, 0.5699], ["S", "8f", 0, 0.4532, 0.1402]], "relaxed_in": "r²SCAN", "starting_structure": "a guess, made by putting other elements into another crystal's structure, and relaxing or resizing it with learned potentials"}, "values": {"band_gap_eV": 0.0}, "ground_state": {"method": "r²SCAN", "program": "dft", "energy_above_hull_meV_per_atom": 2, "band_gap_eV": 0.0, "magnetic_order": "none"}, "run_times": {"this_property": ["HSE06 single point with band energies (26 atoms, 20 k-points, bands at 12 k-points): 44 s on 32 vCPUs (Intel Xeon).", "HSE06 single point (26 atoms, 20 k-points): 23 s on 32 vCPUs (AMD EPYC).", "Together these used 36 vCPU-minutes."]}}